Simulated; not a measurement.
{"formula": "MgSc2Se4", "space_group": "I-42d", "property": "spin–orbit splittings at the band edges", "method": {"name": "r²SCAN with spin–orbit coupling", "program": "dft", "known_error": "In our tests on 11 semiconductors with no atom heavier than tellurium, r²SCAN's split-off energies were typically 5% under the measured ones (in Carrier and Wei, arXiv:cond-mat/0403409), while its gaps are usually too narrow, and its spin splittings have had only one test against measurement (Sakano et al., arXiv:1205.3005)."}, "notes": ["The bands, and so the gap, were made self-consistent with spin–orbit coupling, with no atom moved.", "Coordinates of k are in the reciprocal axes of the conventional cell.", "The remaining notes are on the crystal's structure and ground state.", "The gap in r²SCAN is typically 20 to 30% too narrow, by our tests."], "structure": {"cell": {"a": 9.193, "c": 7.863}, "sites": [["Mg", "4a", 0, 0, 0], ["Sc", "8d", 0.2649, 0.25, 0.125], ["Se", "16e", 0.0491, 0.2388, 0.3632]], "relaxed_in": "r²SCAN", "starting_structure": "a calculated one from the Alexandria database"}, "values": {"r²SCAN_gap_without_the_coupling_eV": 1.35, "r²SCAN_gap_with_the_coupling_eV": 1.3, "valence_top_at": "near k = (0.02, 0.02, 0)", "conduction_bottom_at": "near k = (0.33, 0, 0)", "valence_spin_splitting_meV": 9, "valence_spin_splitting_coefficient_α_eV_Å": 0.24, "conduction_spin_splitting_meV": 0}, "measured": ["Measured on Mg(ScSe2)2 (Fd-3m): band gap 2.3 eV (powder, optical absorption)."], "ground_state": {"method": "r²SCAN", "program": "dft", "energy_above_hull_meV_per_atom": 72, "magnetic_order": "none"}, "notes_on_the_results": {"notes": ["Without the coupling, neither edge is a threefold level that lies clear of the other bands, so no split-off energy is given.", "Spins at the valence edge: the band's two branches lie 9.4 meV apart. The edge lies 0.020 Å⁻¹ from Γ, where time reversal makes them meet, and 1.9 meV higher than the band there. Near Γ they part by 2αk, with a linear coefficient α of 0.24 eV Å across [0 0 1] and next to nothing along it. The spins turn the opposite way to k as k goes round the point, in Dresselhaus's pattern. Their component along any one axis makes up at most 50% of their squared length, with each direction of k weighted by its splitting squared. Rashba's pattern makes up 0% of the spins' squared length, with the same weights.", "Spins at the conduction edge: the band's two branches lie within 1 meV of each other. The edge is a valley away from the k-points at which time reversal makes them meet, so it has no linear coefficient.", "The remaining notes are on the crystal's structure and ground state.", "The crystal lies 72 meV per atom above another structure of this formula, one from the Materials Project in space group Fd-3m."]}, "run_times": {"this_property": ["r²SCAN+SOC single point with band energies (14 atoms, 3×3×3 k-mesh, with a search for the band edges over many further k-points): 80 s on 16 vCPUs (Intel Xeon)."]}}